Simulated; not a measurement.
{"film": "amorphous In–Ga–Zn oxide (In:Ga:Zn = 1:2:1)", "defect": "one added H", "method": "Plane-wave PAW DFT in VASP 6.6.1, with the potentials In_d, Ga_d_GW, Zn, O and H, at 450 eV, in a periodic amorphous cell of about 72 metal atoms, made self-consistent at the one k-point (¼, ¼, ¼). Each run begins with a rough one in PBEsol, which in a charged cell gives a BRMIX warning, as it starts from neutral atoms. Every run is a single point at a structure that r²SCAN relaxed in our DFT code, in a cell that a learned potential had quenched. A defect's structure is a minimum from a search about one site. It needn't be the lowest there, nor its charge the stable one. The cell has one defect for about 100 O, and a uniform background cancels any charge. Its O are matched to the perfect film's by the least movement, which also names any vacant site, and a distance from the defect is from the nearest of that site and its H. r²SCAN and LAK are meta-GGAs, and HSE06 is a screened hybrid. A shift is a core electron's binding energy, as XPS sees it, less its element's mean in the perfect cell. An initial-state shift has no hole, and is that of the depth of r²SCAN's 1s level, for the metals too. A shift with the hole comes from the cost in total energy of taking an electron from one atom's O 1s, In 3d, Ga 2p or Zn 2p shell and out of the cell, while the valence electrons relax, without spin, and the atoms and the other core electrons are held. That cost less the 1s level's depth is set against its mean over eight O, or two atoms of that metal, drawn at random from the perfect cell, and the difference is added to the initial-state shift. A defect's cell is aligned with the perfect one on the levels of the half of the atoms that lie furthest from the defect. The atoms described are any hydroxyl's O, the nearest metal to any H on metal and, where electrons are trapped, the nearby metal or pair of metals whose spheres gain most s electrons in r²SCAN. Beside an H, those must also match the metals that hold the electrons in our DFT code. If that leaves no O or no metal, the most changed one is added, which is that within 4 Å whose 1s level the defect moves most, up or down. In, Ga and Zn count as bonded to O within 2.65, 2.35 and 2.5 Å, and to H within 2.45, 2.2 and 2.25, and H to O within 1.3.", "film's_making": "The film is modelled by 8 cubic, periodic and stoichiometric cells of 171 atoms, with no surface and no hydrogen of their own. A learned potential cooled each from a melt, at 10 K/ps from 1,900 to 700 K, at no pressure. r²SCAN relaxed the cells to zero pressure, though a cube keeps a shear stress of about 1 GPa, and aged them: it put a vacancy (neutral, and +2) or a proton at each O, or a hydride beside each metal atom, relaxed, undid that and relaxed again, and kept any form that was over 0.04 eV lower with no O–O or metal–metal bond. A wider search can still find lower ones. A sputtered or ALD film isn't made so, and its structure may differ.", "known_errors": "An initial-state shift can have the wrong sign beside a defect: in our first 450 or so defects, r²SCAN's hole added 0.4 to 1.0 eV at a hydroxyl, and took 0.3 to 1.0 eV from a metal with trapped electrons, 0.2 ± 0.1 from a hydride's metal and 0.1 ± 0.2 from an O beside a vacancy. Beside a charged defect that was alone, with no free carriers, the shifts would be roughly 0.2 eV higher for each positive charge and lower for each negative one, which can be 100% of them, and that isn't added. The few drawn atoms leave the zero of the shifts with a hole unsure by about 0.04 eV, or 8% of a shift of 0.5 eV. In five defects' cells, a cutoff of 600 eV or four k-points moved r²SCAN's shifts by at most 0.01 eV, or 2% of their mean size. Between gases, such shifts were within about 5% of those of PySCF with all electrons, though each metal had only two or three gases. No larger cell was tried, and no second code has repeated a film.", "lab_check": "Against hydroxyls' measured O 1s shifts in eight crystalline hydroxides and oxyhydroxides, r²SCAN's were 14% (0.16 eV) off on average, mostly too small, which passes our bar of 25%. LAK's and HSE06's were 12% off. In amorphous InGaZnO₄, ZnGa₂O₄ and ZnAl₂O₄, seven separations of O 1s from a metal's line, less the same in that metal's own oxide, were 92% (0.23 eV) off in r²SCAN, which misses that bar, though the sources themselves scatter by 0.1 to 0.3 eV. The shifts of metal–metal bonds in GaSe and InSe had the right sign and were 33% too small, but are too few for a test. No shift at a vacancy or a hydride was checked.", "series": "XPS shifts: added H atoms in amorphous In–Ga–Zn oxide (In:Ga:Zn = 1:2:1)", "cell": {"name": "cell 6, site 110", "atoms_with_no_defect": "In18 Ga36 Zn18 O99", "side_Å": 13.02, "film's_density_g/cm³": 5.66}, "charge": "−1", "hydrogen_is": "H on metal", "atoms_within_4_Å_of_the_defect_or_described_below,_by_their_numbers_in_this_cell,_xyz_in_Å": "H 171: 0.00 0.00 0.00; In 5: -0.10 0.40 -1.65; O 94: -1.42 -0.51 1.57; Ga 37: -1.09 1.25 1.91; O 148: 2.13 1.02 -1.18; O 128: -0.70 2.48 0.65; O 93: 1.32 -1.82 -1.59; O 110: -1.93 -0.46 -2.29; O 100: 2.47 -1.44 1.17; Ga 20: -0.84 -2.22 2.00; Ga 29: 1.65 -2.63 0.08; In 8: 3.16 0.35 0.58; O 109: 0.01 -3.26 0.72; O 80: 0.34 1.25 3.13; O 82: -3.23 1.17 0.08; O 81: -1.18 2.19 -2.39; Zn 67: -2.18 2.75 -0.68; In 1: -3.35 -1.05 0.81; Zn 56: 2.47 -0.41 -2.62; O 132: 0.86 0.21 -3.56; O 117: -2.73 -2.66 -0.56; Ga 46: 2.26 2.83 -1.41", "about_this_form": ["This form came from a search for H on metal, which usually isn't the lowest at this charge: in r²SCAN a hydroxyl beside a metal–metal bond is often lower."], "atoms": [{"line": "O 1s of atom 110", "is": "the most changed O within 4 Å", "neighbours_(and_how_many_O_each_metal_has)": "Ga at 1.80 Å (4 O), Zn at 1.96 Å (4 O), In at 2.13 Å (5 O)", "from_the_defect_Å": 3.04, "in_the_perfect_film": "Ga at 1.81 Å (4 O), Zn at 2.01 Å (4 O), In at 2.06 Å (5 O)", "moved_from_there_Å": 0.17, "initial-state_shift_in_r²SCAN_eV": -0.37, "of_which_the_change_from_the_perfect_film_eV": -0.49, "shift_with_the_hole_eV": {"r²SCAN": -0.34, "LAK": -0.33, "HSE06": -0.37}}, {"line": "In 3d of atom 5", "is": "the nearest metal to an H on metal", "neighbours": "O at 2.13, 2.15, 2.22, 2.36 and 2.64 Å; H at 1.70 Å; nearest metal Zn at 2.87 Å", "from_the_defect_Å": 1.7, "in_the_perfect_film": "O at 2.06, 2.07, 2.13, 2.22 and 2.39 Å; nearest metal Zn at 2.96 Å", "moved_from_there_Å": 0.08, "initial-state_shift_in_r²SCAN_eV": -0.13, "of_which_the_change_from_the_perfect_film_eV": -0.72, "shift_with_the_hole_eV": {"r²SCAN": -0.26, "LAK": -0.26, "HSE06": -0.33}}], "other_atoms_within_4_Å": {"columns": "the atom (and its neighbours), its distance from the defect in Å, its initial-state shift in r²SCAN, and the change in that from the perfect film, in eV", "rows": ["O 94 (InGa2) 2.17 -0.16 -0.44", "Ga 37 (4 O) 2.53 -0.11 -0.11", "O 148 (In2GaZn, was In2Ga) 2.64 0.30 -0.19", "O 128 (InGaZn) 2.66 -0.48 -0.12", "O 93 (InGa2Zn) 2.75 0.32 -0.48", "O 100 (InGaZn) 3.09 -0.49 0.05", "Ga 20 (4 O) 3.11 -0.08 -0.01", "Ga 29 (4 O) 3.11 0.00 -0.13", "In 8 (5 O) 3.24 0.02 0.07", "O 109 (Ga2Zn) 3.34 0.20 0.06", "O 80 (InGa2) 3.39 0.54 -0.03", "O 82 (In2Zn2) 3.44 -0.30 -0.03", "O 81 (In2Zn2) 3.45 0.31 -0.05", "Zn 67 (5 O) 3.57 -0.02 0.02", "In 1 (6 O) 3.60 0.09 -0.08", "Zn 56 (4 O) 3.63 0.16 -0.17", "O 132 (InGaZn) 3.67 -0.41 -0.09", "O 117 (InGa2) 3.86 0.22 -0.09", "Ga 46 (4 O) 3.88 -0.14 -0.03"]}, "initial-state_shifts_in_r²SCAN_of_the_cell's_99_O": {"mean_change_from_the_perfect_film_of_the_12_within_4_Å_eV": -0.16, "greatest_eV": {"here": 0.94, "at_the_same_sites_in_the_perfect_film": 1.08}, "number_over_+0.8_eV": {"here": 3, "at_the_same_sites_in_the_perfect_film": 3}}, "rough_addition_to_the_shifts_beside_the_defect_if_it_were_alone,_with_no_background_or_free_carriers,_as_a_point_charge_in_the_film's_calculated_static_permittivity_eV": -0.21, "mean_seconds_for_one_hole_on_16_vCPUs,_with_the_last_two_starting_from_r²SCAN's_orbitals": {"the start in PBEsol": 258, "r²SCAN": 492, "LAK": 580, "HSE06": 2871}, "run_times": ["r²SCAN ground state, with core levels and field gradients, in VASP, 2 runs (171 to 172 atoms): 744 to 1,251 s each on 16 vCPUs (AMD EPYC).", "single points with a core hole in r²SCAN, then LAK, then HSE06, in VASP, 2 runs (172 atoms): 3,941 to 4,465 s each on 16 vCPUs (AMD EPYC).", "LAK ground state, with core levels and field gradients, in VASP (172 atoms): 696 s on 16 vCPUs (Intel Xeon).", "HSE06 ground state, with core levels and field gradients, in VASP (172 atoms): 3,063 s on 16 vCPUs (Intel Xeon)."]}